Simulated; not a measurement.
{"formula": "Cs2RbInO3", "space_group": "C2/m", "property": "refractive index and optical absorption", "method": {"name": "r²SCAN+rVV10 by independent particles, moved to HSE06's gap, without excitons, local fields, phonons or spin–orbit coupling", "program": "dft", "known_error": "In our tests on 54 crystals with direct gaps over 1.2 eV, it missed the refractive index measured below the gap by 3% on average, while Abbe numbers were about a quarter too high, and absorption near the edge was often only half the measured."}, "notes": ["The onsets share the error of HSE06's gap. In our tests on 31 oxides and halides of Zn, Cd, Ga, In, Ge, Sn or Sb, HSE06's gap was nearly always narrower than the measured one, by 0.55 eV on average.", "The remaining notes are on the crystal's structure and ground state.", "The gap in r²SCAN+rVV10 is typically 20 to 30% too narrow, by our tests."], "values": {"refractive_index_at_long_wavelengths": 1.81, "electronic_permittivity": 3.26, "refractive_index_at_589_nm": 1.85, "refractive_index_at_589_nm_by_polarisation": {"at 39° from c": 1.82, "along b": 1.86, "at 51° from a": 1.87}, "birefringence_at_long_wavelengths": 0.048, "birefringence_at_589_nm": 0.056, "abbe_number": 25, "onset_of_direct_absorption_at_1_per_μm_eV": 3.85, "onset_above_band_gap_eV": 0.28, "onset_of_direct_absorption_at_10_per_μm_eV": 4.41, "direct_absorption_at_589_nm_per_μm": 0, "efficiency_of_an_ideal_solar_cell_0.5_μm_thick_by_direct_absorption_percent": 0.2}, "structure": {"cell": {"a": 7.573, "b": 12.217, "c": 7.274, "beta": 101.8}, "sites": [["Cs", "4g", 0, 0.195, 0], ["Cs", "4h", 0, 0.268, 0.5], ["Rb", "4i", 0.3687, 0, 0.1444], ["In", "4i", 0.1718, 0, 0.6534], ["O", "4i", 0.1111, 0, 0.3549], ["O", "8j", 0.1992, 0.3646, 0.2219]], "relaxed_in": "r²SCAN+rVV10", "starting_structure": "a calculated one, made by putting other elements into a structure from the Materials Project or the Crystallography Open Database and relaxing it with the learned potential PET-OMat"}, "ground_state": {"method": "r²SCAN+rVV10", "program": "dft", "energy_above_hull_meV_per_atom": 2, "magnetic_order": "none"}, "notes_on_the_results": {"notes": ["Every transition is moved up by 0.98 eV, which makes the least direct gap 3.57 eV, as in HSE06. That is also its band gap.", "The transition across r²SCAN+rVV10's least direct gap, at Γ, is forbidden or nearly so: its Kane energy 2|p|²/m is under 0.01 eV. The first transition at that point whose mean Kane energy is 1 eV or more lies 0.25 eV higher.", "Some polarisation reaches 1 per μm at 3.81 eV, and at 4.00 eV all of them do, a spread of 0.19 eV. The first polarisation lies along b and the last at 31° from c, 90° apart.", "Up to 11 eV, the mean ε₂, smoothed by 0.1 eV, has peaks of 1.6 at 5.0 eV, 2.6 at 6.4 eV, 2.2 at 8.3 eV and 2.2 at 9.3 eV."]}, "run_times": {"this_property": ["HSE06 single point with band energies (14 atoms, 30 k-points, bands at 5 k-points): 20 s on 16 vCPUs (AMD EPYC).", "r²SCAN+rVV10 single point with independent-particle optics (14 atoms, 60 k-points, 30-point k-mesh for the optics, 119 bands, k·p interpolation between the k-points): 47 s on 4 vCPUs (AMD EPYC).", "r²SCAN+rVV10 single point with independent-particle optics (14 atoms, 60 k-points, 1 k-point for the optics, 28 empty bands): 30 s on 4 vCPUs (AMD EPYC).", "Together these used 10 vCPU-minutes."]}}